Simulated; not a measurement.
{"formula": "CuPO3", "space_group": "R-3", "property": "band gap", "method": {"name": "HSE06, without phonons or spin–orbit coupling, but for the values that name the coupling", "program": "dft", "known_error": "In our tests on 80 compounds of Cu or Ag, HSE06 missed the measured gap by 0.35 eV on average, and was usually too narrow."}, "notes": ["Coordinates of k are in the reciprocal axes of the conventional cell.", "The remaining notes are on the crystal's structure and ground state.", "r²SCAN binds monovalent Cu in oxides too weakly against divalent Cu and the metal, by about 0.1 eV for each Cu atom in our test against measurement. So it makes Cu₂O unstable against CuO and Cu, though the real one is stable."], "caution": "The crystal's structure or ground state is in some doubt; see the notes after the results.", "structure": {"cell": {"a": 16.669, "c": 5.745}, "sites": [["Cu", "18f", -0.0236, 0.3872, -0.0188], ["P", "18f", 0.0514, 0.2005, -0.0112], ["O", "18f", 0.0406, 0.2406, 0.7676], ["O", "18f", 0.0423, 0.8881, 0.9282], ["O", "18f", 0.0919, 0.2614, 0.1968]], "relaxed_in": "r²SCAN", "starting_structure": "a calculated one from the Materials Project"}, "values": {"band_gap_eV": 3.59, "gap_type": "indirect", "valence_top_at": "zone-boundary point k = (0, 1, 0.5)", "conduction_bottom_at": "Γ", "least_direct_gap_eV": 3.74, "least_direct_gap_at": "Γ", "band_gap_with_spin_orbit_eV": 3.58}, "ground_state": {"method": "r²SCAN", "program": "dft", "energy_above_hull_meV_per_atom": 73, "band_gap_eV": 2.24, "magnetic_order": "none"}, "notes_on_the_results": {"notes": ["The gap with spin–orbit coupling is HSE06's, less the 0.01 eV that the coupling takes from the gap in r²SCAN on this structure.", "The remaining notes are on the crystal's structure and ground state.", "The crystal's relaxation moved far from the starting structure."]}, "run_times": {"this_property": ["HSE06 single point with band energies (30 atoms, 28 k-points, bands at 2 k-points): 40 s on 16 vCPUs (AMD EPYC).", "r²SCAN+SOC single point with band energies (30 atoms, 28 k-points, with a search for the band edges over many further k-points): 20 s on 16 vCPUs (AMD EPYC).", "Together these used 16 vCPU-minutes.", "Of these, the runs added for a study of the band edges with spin–orbit coupling (methods run: r²SCAN+SOC) used 5.3 vCPU-minutes.", "A calculation may also rest on runs that weren't added for it."]}}